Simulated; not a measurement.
{"formula": "CaCoBN", "space_group": "P4/nmm", "property": "magnetocrystalline anisotropy and orbital moments", "method": {"name": "r²SCAN with spin–orbit coupling, in the projected form, by second variation, summed by tetrahedra", "program": "dft", "known_error": "On 20 ferromagnetic metals in our tests, given their measured structures and orders, it had the measured easy direction for 16 and the anisotropy constant within a factor of two for 10, but another order can reverse its sign. r²SCAN has no unique form for spins that can tilt. On 60 random magnets with small cells, in the DFT code but with smearing, older PAW data and coarser k-meshes, the spin–orbit part in its multicollinear form, which we trust less, differed from the projected form's by a median of 21%, and had the other sign for 6. In the projected form, second variation came within 10% of self-consistent runs for 56 of the 58 of those that had both."}, "notes": ["The anisotropy is for 0 K, and includes the dipolar energy. We haven't tested the orbital moments against measurements.", "The remaining notes are on the crystal's structure and ground state.", "r²SCAN can give a metal moments that are too large, or that the real one lacks, and can choose the wrong order.", "r²SCAN puts the magnetic metals Cr, Fe and Co too low in energy beside many of their compounds, so this crystal's energy above the hull may be too high."], "caution": "The crystal's structure or ground state is in some doubt; see the notes after the results.", "structure": {"origin_choice": 2, "cell": {"a": 3.46, "c": 7.863}, "sites": [["Ca", "2c", 0.25, 0.25, 0.3444], ["Co", "2a", 0.75, 0.25, 0], ["B", "2c", 0.25, 0.25, 0.8328], ["N", "2c", 0.25, 0.25, 0.6577]], "relaxed_in": "r²SCAN", "starting_structure": "a calculated one from the Alexandria database"}, "values": {"anisotropy_constant_MJ_per_m3": 0.8, "anisotropy_energy_meV_per_magnetic_atom": 0.24, "easy_axis": "c", "direction_is_clear_of_the_k_point_error": true, "orbital_moments_μB": {"spins along c": {"Co": 0.074, "B": -0.002}, "spins along a": {"Co": 0.049, "B": -0.001}}}, "ground_state": {"method": "r²SCAN", "program": "dft", "energy_above_hull_meV_per_atom": 47, "magnetic_order": "antiferromagnetic"}, "notes_on_the_results": {"notes": ["In the calculated order, spins are parallel out to 7.74 Å, and opposed in all of the Co–Co pairs at 7.86 Å and in all at 8.23 Å. The real crystal's pattern can be another.", "Spin–orbit coupling is added to the collinear state by second variation. In r²SCAN the spin moments within atomic spheres are Co ±1.43, N ±0.05 μB.", "The easy axis is c. Spins at right angles to it, along a, cost 0.236 meV per magnetic atom more, so K = 0.80 MJ/m³, to within about 0.05 from the k-points and how they are summed.", "In meV per magnetic atom, the energy along a less that along c is made of +0.274 from spin–orbit coupling in second variation with smearing, +0.010 from removing the smearing and −0.047 from the dipolar fields between the atoms (without a sample's shape). Half the change in each element's spin–orbit energy is Ca +0.001, Co +0.270, B +0.000, N +0.001. That splits what two elements cause together equally between them, and would add up to the first part if second order were exact.", "Orbital moments are means over a site's atoms, projected on orthogonalised (Löwdin) atomic orbitals, in second variation, and positive where parallel to the atom's spin.", "The dipolar part is summed over the spin density of the run without spin–orbit coupling. It leaves out each atom's field on itself, taking an atom to be all the points that lie nearest to it. With touching spheres as the atoms, it would be −0.049 meV per magnetic atom, in place of −0.047.", "In its projected form, r²SCAN sees the spin density only along the direction that is being tested, so a tilt of the spins away from that direction has no exchange field.", "The finest k-mesh has 2,904 points. The directions' energies are summed on it by tetrahedra, which have no smearing but converge more slowly with the k-mesh. The density, the spin and orbital moments and the elements' shares have a Gaussian smearing of 0.1 eV. The PAW data and the cutoff, of 561 eV, are the defaults of the DFT code.", "The remaining notes are on the crystal's structure and ground state.", "Without a U, r²SCAN may turn an insulating nitride with moments into a metal: in our tests HSE06 opened a gap of over 0.3 eV in 12 of 40 such metals."]}, "run_times": {"this_property": ["r²SCAN single point (16 atoms, 363 k-points, spin-polarised): 16 s on 4 vCPUs (Intel Xeon).", "NumPy and SciPy, dipolar sum over the spin density: 7 s on 4 vCPUs (Intel Xeon).", "r²SCAN single point with force-theorem magnetic anisotropy, continued from the converged state (16 atoms, 363 k-points, 2,904-point k-mesh for the non-self-consistent bands, spin-polarised): 5.8 min on 4 vCPUs (Intel Xeon).", "Together these used 25 vCPU-minutes."]}}